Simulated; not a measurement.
{"step": "Co(acac)3* → Co(acac)2* + acac*", "covered_by": "Co*, 32 in the cell, or 20.5 a nm²", "abbreviations": {"acac": "acetylacetonate, C5H7O2"}, "face": "CoSi(100)", "about": "Part of a network of reactions for the thermal atomic layer deposition of CoSi on itself. The slab was cut from the crystal at rev-vdW-DF2's lattice (a = 4.419 Å), and is 7.5 Å thick, with its lowest 50% of atoms held and Co and Si outermost. In rev-vdW-DF2 it had the lowest surface energy, by only 1 to 3%, of 29 endings of 6 low-index faces that aren't polar, each in its smallest cell, at chemical potentials midway between those of the film's equilibria with its two neighbouring solids. In rev-vdW-DF2's tests of this slab with Cl, CO and an adatom, a finer k-mesh than the energies' moved an energy of adsorption by up to 0.008 eV (0.5%), a wider cell (where the site was the same) by 0.005 eV (0.3%), and more held layers by 0.01 eV (0.7%), where the percentages are of those energies' mean size. The clean slab has no moment in rev-vdW-DF2, but r²SCAN+rVV10 has a magnetic state that is 20 meV an atom lower, which isn't used.", "method": "Plane-wave PAW DFT in our DFT code. rev-vdW-DF2 made the structures and vibrations, from starts that learned potentials proposed, and r²SCAN+rVV10, optB88-vdW and RPBE are single points on those structures. optB88-vdW is close kin to rev-vdW-DF2, so their agreement shows little. RPBE has no dispersion, so it binds large fragments too weakly, to the slab and to each other. A star marks what is adsorbed. Energies are electronic, with no zero-point energy unless they say so. PET-MAD ran with D3 dispersion. The slab is Co64Si64, with its lowest 64 atoms held, in a cell of 1.56 nm² by 30 Å, with a dipole correction. Its k-mesh is 2×2 shifted for structures and 2×2 shifted for energies, which are extrapolated from a Gaussian smearing of 0.2 eV. Each energy had a search for lower electronic states. rev-vdW-DF2's also tested for a magnet, and the other methods have spin only where it found one. In a bond or a structure the slab's atoms are marked (s) and the layer's (l), and z is from the slab's highest atom under the layer alone. Atoms count as bonded within 1.22 times the sum of their covalent radii plus 0.1 Å, and hollows of different stacking aren't told apart. Wavenumbers are with the slab held still, so by the reduced mass the stretch of a bond to one of its atoms is too low, by up to about half where that atom is much the lighter. The layer is held still too, so the stretch of a heavy atom's bond to one of its light atoms can be several times too low. The layer serves as the surface. Its atoms stay near their places in the lowest arrangement found in which all touch the slab, and none of the slab's moves by over about 1.8 Å. Each energy is taken against that layer alone. Whatever the equation names is added to the whole layer. Whether such a layer would form, or last at a process's temperature, isn't tested here. Each reactant and product is at its lowest found, in a cell of its own with the whole layer. But Co(acac)3* was sought by landing the free molecule, so a lower form may lie behind a barrier. A path may pass through such a form, and the values still count from the given one.", "the_layer_alone_in_rev-vdW-DF2": {"copies_by_their_bonds": {"Co to 1 Co and 1 Si": 16, "Co to 2 Co and 3 Si": 8, "Co to 3 Co and 2 Si": 8}, "contacts_of_bonding_length_between_copies": {"Co–Co": 96}}, "search": "The learned potential PET-MAD began 32 scans, and refined the lowest. DFT tried 2 of its lowest paths, and a lower one may exist. Moves between sites are taken to be faster than the step.", "known_errors": ["Against 15 barriers of small molecules on Ru, Rh, Ir and NiAl, derived from measurements (three are those of functionals that match molecular beams, one of them RPBE), the mean absolute error was 0.41 eV (46% of the mean size) in rev-vdW-DF2, 0.50 (55%) in r²SCAN+rVV10, 0.35 (39%) in optB88-vdW and 0.16 (18%) in RPBE. On average rev-vdW-DF2 put the 7 from the gas 0.56 eV (77%) too low, the 5 splittings on the surface 0.29 eV (31%) too low and the 3 recombinations 0.28 eV (22%) too high. In rev-vdW-DF2, 29 differences between them of over 0.2 eV (0.87 on average) were 58% off, and 86% had the right sign. So rev-vdW-DF2 missed our pass mark (0.2 eV and 25%, with differences under 50% off and 85% right in sign). RPBE met it. Trends between faces are barely tested. No measured case had a halogen, a precursor or a large ligand, or was on Mo or a silicide.", "In all 26 whole reactions that were checked against tabulated enthalpies (of metal halides, carbonyls and RuO₄), all four methods put the way from the gaseous precursor to the film too far uphill, by a mean 1.6 to 1.9 eV a molecule (47% to 57% of the mean size). Their spread doesn't show this error, and how it's shared among the steps is unknown.", "That check is of clean faces. Among spectators only two values were checked, water's binding among O on Ru and CO's barrier to burning among O on Rh (with 0.44 of a layer, against the measured 0.5), and the mean absolute error was 0.18 eV (20% of the mean size) in rev-vdW-DF2, 0.33 (37%) in r²SCAN+rVV10, 0.18 (21%) in optB88-vdW and 0.27 (30%) in RPBE. These are too few for a pass.", "A lower arrangement may exist. A fragment that is no step's reactant has seldom had such a start.", "Of 161 random states and tops on covered faces, a search twice as long from another seed found one lower by over 0.1 eV for 29 (18%), by 1.12 eV at most, and only a higher one for 25. It found one for 1 of the 2 that had none.", "In 14 random cases with no spin in the narrower cells, VASP's r²SCAN+rVV10 gave the saddles' heights over their two ends within 0.008 eV of this program's on average (1.0% of their mean size), and 0.04 eV at worst."], "outcome": "The top is a saddle that was converged on DFT's forces, with a negative curvature along its mode. DFT relaxations from its two sides gave the structures before and after it. Those could stop at 0.05 eV/Å, so either may be a shelf and no true minimum. It's the highest point of a path of several stages, not all of which DFT followed. The reactants are still whole on both sides of this saddle, so it only changes how they're bound. A further search went on from there towards the products, and its top lies 0.18 eV lower in rev-vdW-DF2.", "top_above_the_free_molecule_eV": {"covered": {"rev-vdW-DF2": -2.04, "optB88-vdW": -2.09, "RPBE": 1.88, "signs": "differ, but only by RPBE's"}}, "rates": {"about": "By transition-state theory, at kT/h over the highest in free energy of the top and the two sides, with no tunnelling, diffusion or count of equivalent paths. Where two fragments meet, a constant is per site, and is to be multiplied by both coverages. The adsorbate's atoms vibrate harmonically on a rigid slab, with imaginary modes and those under 50 cm⁻¹ raised to that, which understates the entropy of what is loosely bound. They leave out the layer's own vibrations and the entropy of its arrangements. The products apart have no energy here, so no rise to them is counted.", "°C": [200, 300, 400], "from_the_gas": {"about": "Of an ideal gas that is trapped at every collision, and then either leaves or takes this step, on 15 sites a nm².", "collisions_per_site_and_s_at_10_Pa": [4300.0, 3900.0, 3600.0], "log10_chance_per_collision": {"rev-vdW-DF2": [0.0, 0.0, 0.0], "r²SCAN+rVV10": [0.0, 0.0, 0.0], "optB88-vdW": [0.0, 0.0, 0.0], "RPBE": [-26.0, -22.8, -20.5], "range": [26.0, 22.8, 20.5], "range_without_RPBE": [0.0, 0.0, 0.0]}}}, "in_rev-vdW-DF2": {"apart": {"Co(acac)3*": "C to 1 Co (×4); O to 1 Co (×2); C to 2 Co (×2); O to 2 Co; H to 1 Co", "Co(acac)2*": "Co to 2 Co; C to 1 Co (×4); O to 2 Co; C to 2 Co; O to 1 Co (×2)"}, "along_the_path": {"before": {"eV_against_the_top_on_the_structures_mesh": -0.28, "parting_Co1–O21_Å": 2.1, "bonded": "C to 1 Co (×5); O to 1 Co (×3); H to 1 Co; C to 2 Co; O to 2 Co"}, "top": {"eV_against_the_top_on_the_structures_mesh": 0.0, "parting_Co1–O21_Å": 2.02, "bonded": "Co to 1 Co; C to 1 Co (×4); O to 1 Co (×4); C to 2 Co (×2); H to 1 Co"}, "after": {"eV_against_the_top_on_the_structures_mesh": -0.71, "parting_Co1–O21_Å": 2.04, "bonded": "Co to 3 Co; C to 1 Co (×5); O to 1 Co (×4); O to 2 Co"}}, "at_the_top": {"bonds_to_the_slab_Å": {"Co1–Co(l)": [2.78], "C6–Co(l)": [2.04], "O7–Co(l)": [1.92], "C8–Co(l)": [2.1, 2.34], "C10–Co(l)": [2.05], "O15–Co(l)": [1.9], "C16–Co(l)": [2.18], "H19–Co(l)": [1.72], "C20–Co(l)": [2.09, 2.23], "O21–Co(l)": [1.98], "C22–Co(l)": [2.0], "O35–Co(l)": [1.95]}, "own_bonds_Å": {"C2–C6": 1.51, "Co1–O7": 2.03, "C6–O7": 1.35, "C6–C8": 1.45, "C8–C10": 1.47, "C10–C11": 1.52, "Co1–O15": 1.99, "C10–O15": 1.37, "C16–H19": 1.19, "C16–C20": 1.5, "Co1–O21": 2.02, "C20–O21": 1.38, "C20–C22": 1.46, "C22–C24": 1.48, "C24–C25": 1.51, "C24–O29": 1.23, "C30–C34": 1.5, "Co1–O35": 2.05, "C34–O35": 1.3, "C34–C36": 1.39, "C36–C38": 1.42, "C38–C39": 1.51, "Co1–O43": 1.98, "C38–O43": 1.27}, "bader_charge_e": -1.52, "bader_charges_e": {"Co1": 1.25, "C2": 0.03, "C6": 0.5, "O7": -1.08, "C8": -0.15, "C10": 0.46, "C11": 0.02, "O15": -1.07, "C16": -0.07, "C20": 0.39, "O21": -1.09, "C22": -0.18, "C24": 0.94, "C25": -0.01, "O29": -1.1, "C30": 0.0, "C34": 0.69, "O35": -1.15, "C36": -0.05, "C38": 0.81, "C39": 0.01, "O43": -1.11}, "work_function_eV": {"the_layer_alone": 5.01, "with_it": 4.01}, "moment_of_the_cell_μB": {"the_layer_alone": 54.99, "with_it": 53.2}, "wavenumbers_cm-1": "79i 37 44 47 59 63 67 80 85 100 106 115 118 145 150 154 159 166 179 186 193 205 224 233 233 237 243 249 254 262 268 272 277 331 347 371 378 400 409 417 438 448 480 487 502 509 526 549 552 589 611 631 634 651 755 768 800 813 835 850 885 915 925 935 945 957 979 987 993 994 996 998 1002 1009 1011 1075 1082 1151 1156 1158 1186 1205 1246 1250 1256 1320 1331 1334 1339 1340 1342 1362 1373 1375 1388 1400 1400 1404 1414 1418 1419 1420 1421 1425 1494 1546 1547 1617 2053 2875 2887 2902 2918 2925 2931 2951 2960 2968 2974 2985 2988 2996 3009 3031 3035 3039 3041 3048 3110", "sum_of_the_atoms_moments_without_their_signs_μB": {"about": "Some moments are opposed, so a change in the cell's moment may be one of their order.", "the_layer_alone": 56.4, "with_it": 55.4}, "structure_Å": "Co1 0.00 0.00 4.32; C2 4.09 -0.61 4.84; H3 4.56 0.33 4.51; H4 3.82 -0.51 5.90; H5 4.82 -1.43 4.74; C6 2.84 -0.87 4.03; O7 2.00 0.19 4.01; C8 2.40 -2.24 3.84; H9 3.15 -2.98 4.17; C10 1.04 -2.79 3.85; C11 0.81 -3.99 4.74; H12 0.66 -3.62 5.78; H13 -0.12 -4.53 4.46; H14 1.65 -4.69 4.72; O15 -0.03 -1.93 3.85; C16 -3.84 1.37 4.34; H17 -3.11 2.04 4.81; H18 -4.66 1.12 5.02; H19 -4.32 2.12 3.55; C20 -3.15 0.16 3.79; O21 -1.81 0.35 3.50; C22 -3.58 -1.20 4.12; H23 -4.67 -1.30 4.26; C24 -2.84 -2.02 5.09; C25 -3.32 -3.44 5.31; H26 -3.12 -3.75 6.34; H27 -4.39 -3.56 5.06; H28 -2.76 -4.10 4.63; O29 -1.88 -1.58 5.74; C30 0.35 4.29 5.14; H31 1.13 4.52 4.39; H32 0.53 4.87 6.05; H33 -0.61 4.61 4.68; C34 0.32 2.82 5.40; O35 -0.06 2.05 4.42; C36 0.68 2.30 6.64; H37 0.94 3.03 7.41; C38 0.73 0.93 7.00; C39 1.12 0.57 8.42; H40 0.31 -0.03 8.86; H41 1.32 1.44 9.04; H42 2.01 -0.08 8.39; O43 0.49 -0.04 6.24; Co(l) -0.34 2.05 2.48; Co(l) 3.00 -1.31 2.05; Co(l) 2.05 0.90 2.23; Co(l) 1.47 -3.04 1.85; Co(l) -0.95 -2.19 2.21; Co(l) -4.20 1.05 2.21; Co(l) -3.43 -1.30 2.12; Co(l) -1.54 0.18 1.55"}}, "notes": ["On the clean face's lowest proposed path DFT found no saddle, as it only rises towards the products, so there is no top to compare.", "Co(acac)3* is taken as it lands from the gas, with no full bond from its Co to the slab. A form with one may be much lower, and may be the one in which it lands on another face.", "In RPBE the reactant lies above the free molecule at this structure, so barriers and rates from that state mean little there."], "doubts": ["Some of these results are doubtful; see the notes after them."], "notes_on_the_results": {"doubts": ["Co(acac)3* has a moment, but r²SCAN+rVV10 would make the whole slab a magnet. So that method ran without spin, and its energy includes rev-vdW-DF2's change with spin, of -5.61 eV.", "Co(acac)3* has a moment in RPBE that differs from rev-vdW-DF2's by over 2 μB, so that energy may include the slab's own magnetism.", "Co(acac)2* has a moment, but r²SCAN+rVV10 would make the whole slab a magnet. So that method ran without spin, and its energy includes rev-vdW-DF2's change with spin, of -5.52 eV.", "Co(acac)2* has a moment in RPBE that differs from rev-vdW-DF2's by over 2 μB, so that energy may include the slab's own magnetism.", "The top has a moment, but r²SCAN+rVV10 would make the whole slab a magnet. So that method ran without spin, and its energy includes rev-vdW-DF2's change with spin, of -5.73 eV.", "The top has a moment in RPBE that differs from rev-vdW-DF2's by over 2 μB, so that energy may include the slab's own magnetism.", "The layer alone has a moment, but r²SCAN+rVV10 would make the whole slab a magnet. So that method ran without spin, and its energy includes rev-vdW-DF2's change with spin, of -6.51 eV."]}, "run_times": ["a search for a fragment's layers with the learned potential PET-MAD (165 atoms): 9,446 s on 16 vCPUs (AMD EPYC).", "anneals by molecular dynamics, and relaxations with a learned potential, and not DFT (160 atoms): 124 s on one shared H100.", "relaxations with a learned potential, and not DFT (160 atoms): 2 s on one shared H100.", "rev-vdW-DF2 relaxation of a slab in our DFT code, 5 runs (160 atoms): 483 to 3,138 s each on 16 vCPUs (AMD EPYC, AMD EPYC 9755).", "rev-vdW-DF2 single point on a slab in our DFT code, with a search for lower electronic states, 6 runs (160 to 203 atoms): 92 to 1,739 s each on 16 vCPUs (AMD EPYC, Intel Xeon).", "a search for a fragment's poses with the learned potential PET-MAD (203 atoms): 4,504 s on 16 vCPUs (Intel Xeon).", "a search for a step's saddles with the learned potential PET-MAD, 2 runs (203 atoms): 4,524 to 17,141 s each on 16 vCPUs (AMD EPYC, Intel Xeon).", "rev-vdW-DF2 search for a saddle and its ends in our DFT code, with the learned potential PET-MAD choosing the steps, 2 runs (203 atoms): 23,115 to 30,042 s each on 16 vCPUs (Intel Xeon).", "r²SCAN+rVV10 single point on a slab in our DFT code, with a search for lower electronic states, 2 runs (160 to 203 atoms): 490 to 1,265 s each on 16 vCPUs (AMD EPYC, Intel Xeon).", "optB88-vdW single point on a slab in our DFT code, with a search for lower electronic states, 2 runs (160 to 203 atoms): 2,169 to 6,598 s each on 16 vCPUs (AMD EPYC, Intel Xeon).", "RPBE single point on a slab in our DFT code, with a search for lower electronic states, 2 runs (160 to 203 atoms): 1,068 to 2,490 s each on 16 vCPUs (AMD EPYC, Intel Xeon).", "rev-vdW-DF2 force constants of an adsorbate by finite differences in our DFT code, 8 runs (203 atoms): 2,414 to 11,928 s each on 16 vCPUs (AMD EPYC, Intel Xeon)."]}